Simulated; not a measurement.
{"material": "amorphous Si₀.₆La₀.₄O₁.₈ on monolayer WSe₂", "family": "amorphous insulators on monolayer channels", "design": {"channel": "WSe2", "host": "Si", "guest": "La", "share": 0.4, "nitrogen": 0}, "what": "one periodic stack of amorphous Si₀.₆La₀.₄O₁.₈ and monolayer WSe₂, with two interfaces", "formula": "La18W12H8O85Se24Si27", "method": "A stack is periodic, with one perfect trigonal prismatic sheet of 12 formula units between the two faces of a film of the insulator. The film was melted and quenched alone by the learned potential PET-MAD, with every mass set to 25 u, and four hydrogens on each face, which extra anions balance (two H₂O in an oxide). Restraints kept it within 21 Å, the anions apart, and each hydrogen on an anion near its face. That potential, with D3's dispersion, laid the sheet on the film and set the stack's height. Then r²SCAN+rVV10 relaxed its atoms for up to about eight steps at Γ, and r²SCAN at one other k-point lined up the sheet and the film's middle by the potentials at their atoms. The insulator's edges are medians over 6 cells of the glass alone, which PET-MAD quenched and r²SCAN relaxed. They are from PBE0 with 1/ε∞ of exact exchange, in one snapshot of PET-MAD's zero-point and 300 K vibrations. The sheet is cut from the 2H crystal, as r²SCAN+rVV10 relaxes that. Its edges are the free sheet's in HSE06, each moved as spin–orbit coupling moves r²SCAN's. The code is our DFT code, but for the crystal, the spin–orbit shifts and the glass's ε∞, which are VASP's.", "check_against_measurements": {"summary": "This method failed its check, against 20 barriers for holes by photoemission on MoS₂ and WS₂ of one or more layers. A change of insulator was 1.31 eV off (root mean square), where 0.5 was allowed and predicting no change gives 1.28. The values were 1.0 eV off, and the worst, one each of TiO₂ and ZnO, 2.5 eV. Three changes of channel on silica were 0.95 eV off, against 0.57. Six conduction edges by internal photoemission were from 0.4 eV too low to 1.4 eV too high. These figures are from before hydrogen was tethered to the anions in the melt. The channel's gap, which the barrier for electrons subtracts, is unchecked, as are the density, the permittivity and the bonds.", "properties": {}}, "caveats": ["The barriers rest on the dipoles of the film's faces, which the potential and the assumed amount of hydrogen set, and the standard errors leave that out. The potential feels no long-range field, and nothing keeps a film unpolarised. So a stack's barriers are for the film's middle, between faces whose own can differ by 2 eV. An insulator that is grown on a sheet may meet it quite differently, and its screening of the sheet's gap isn't included.", "A stack has a gap if r²SCAN gives it over 0.3 eV at its one k-point. The others are averaged in, and the mean is unsound if they are the majority.", "By our own rule, a cell is partly crystallised if its cations' strongest Bragg peak is over half a perfect crystal's. Glassy ones have 0.15 to 0.4 of it, and some lie between.", "The hybrid's gaps of these glasses can miss those of real films by about 2 eV either way. Silica's is 9.9 eV against a measured 8.9 (Afanas'ev and Stesmans, 2000).", "The quick quench leaves defects in some films, such as molecules of water, or silicon with under four anions."], "against_photoemission": "This very pair wasn't compared. In the check's SiO₂ on multilayer WSe₂, the insulator's conduction edge over the channel's valence edge is 0.41 eV below one group's measured value. This design may miss by another amount.", "this_stack": {"electron_barrier_ev": 2.921, "hole_barrier_ev": 2.67, "r2scan_gap_at_one_k_point_ev": 2.28}, "mean_of_all_stacks": {"electron_barrier_ev": 2.546, "hole_barrier_ev": 3.045, "percent_with_a_gap": 100.0}, "partly_crystallised": false, "strongest_bragg_peak_of_the_cations": 0.172, "closest_pair_across_without_hydrogen": {"atoms": "Se–O", "angstrom": 3.12}, "hydrogens_on_no_anion": 0, "oxygens_with_two_or_more_hydrogens": 1, "silicons_with_under_four_anions": 0, "quench_ps": 14.4, "structure_from_learned_potential": {"lattice_angstrom": [[11.424, 0.0, 0.0], [-5.712, 9.894, 0.0], [0.0, 0.0, 27.08]], "sites_fractional": [["W", 0.1668, 0.6558, 0.0592], ["Se", 0.8332, 0.321, 0.9979], ["Se", 0.8337, 0.3213, 0.1212], ["W", 0.3332, 0.9873, 0.0595], ["Se", 0.9998, 0.6543, 0.9981], ["Se", 0.0002, 0.6546, 0.1209], ["W", 0.1657, 0.1543, 0.0597], ["Se", 0.833, 0.8207, 0.9988], ["Se", 0.8343, 0.8217, 0.1213], ["W", 0.3344, 0.4884, 0.0599], ["Se", 0.9995, 0.1534, 0.998], ["Se", 0.9999, 0.1549, 0.1213], ["W", 0.5002, 0.8216, 0.0601], ["Se", 0.167, 0.4881, 0.9985], ["Se", 0.1654, 0.4864, 0.1194], ["W", 0.5012, 0.3216, 0.0601], ["Se", 0.1669, 0.988, 0.9979], ["Se", 0.1669, 0.9881, 0.1206], ["W", 0.6669, 0.6546, 0.0604], ["Se", 0.3341, 0.3212, 0.9994], ["Se", 0.3332, 0.3209, 0.1211], ["W", 0.8337, 0.9881, 0.06], ["Se", 0.5006, 0.6549, 0.9989], ["Se", 0.4996, 0.6547, 0.122], ["W", 0.668, 0.1548, 0.0599], ["Se", 0.3344, 0.8214, 0.9981], ["Se", 0.3328, 0.8215, 0.1209], ["W", 0.8335, 0.4874, 0.0597], ["Se", 0.5014, 0.1539, 0.9992], ["Se", 0.4998, 0.1541, 0.1207], ["W", 0.0002, 0.8211, 0.0596], ["Se", 0.6672, 0.4885, 0.9987], ["Se", 0.6673, 0.4877, 0.1215], ["W", 0.9982, 0.3193, 0.0592], ["Se", 0.667, 0.9874, 0.9986], ["Se", 0.667, 0.9883, 0.1215], ["O", 0.0992, 0.7912, 0.6927], ["O", 0.02, 0.3522, 0.753], ["Si", 0.5954, 0.2966, 0.5772], ["O", 0.4281, 0.9807, 0.4223], ["La", 0.7694, 0.2843, 0.3823], ["O", 0.5322, 0.6489, 0.517], ["O", 0.2562, 0.1716, 0.3103], ["O", 0.6667, 0.411, 0.8344], ["O", 0.3673, 0.518, 0.7556], ["O", 0.0936, 0.621, 0.6223], ["O", 0.3335, 0.6522, 0.6042], ["O", 0.9669, 0.5351, 0.3775], ["O", 0.9775, 0.0604, 0.5492], ["Si", 0.3833, 0.825, 0.4161], ["Si", 0.2647, 0.3018, 0.3358], ["Si", 0.517, 0.3734, 0.8514], ["O", 0.4341, 0.768, 0.4622], ["O", 0.5206, 0.5097, 0.8697], ["O", 0.0126, 0.9399, 0.8353], ["O", 0.4009, 0.284, 0.8113], ["O", 0.28, 0.5035, 0.4762], ["O", 0.5801, 0.8343, 0.5861], ["O", 0.4997, 0.5965, 0.4223], ["O", 0.4613, 0.2638, 0.8972], ["O", 0.2362, 0.1643, 0.4825], ["O", 0.0258, 0.9713, 0.6631], ["O", 0.5283, 0.9134, 0.2684], ["O", 0.3344, 0.9719, 0.3003], ["Si", 0.4614, 0.7874, 0.6279], ["O", 0.8585, 0.2134, 0.3218], ["La", 0.4153, 0.6799, 0.2881], ["Si", 0.0685, 0.239, 0.7512], ["O", 0.5196, 0.7763, 0.6807], ["Si", 0.9216, 0.3911, 0.4857], ["Si", 0.4643, 0.4508, 0.6118], ["O", 0.6179, 0.4372, 0.741], ["O", 0.9768, 0.5331, 0.7066], ["Si", 0.6567, 0.3948, 0.4693], ["O", 0.8423, 0.6304, 0.7806], ["La", 0.616, 0.567, 0.3644], ["O", 0.8014, 0.3718, 0.7685], ["O", 0.1022, 0.3957, 0.6023], ["Si", 0.5447, 0.6584, 0.8539], ["O", 0.9593, 0.0893, 0.2736], ["O", 0.2736, 0.2706, 0.3954], ["O", 0.1921, 0.2921, 0.7103], ["O", 0.6991, 0.0206, 0.7839], ["La", 0.3975, 0.119, 0.3749], ["La", 0.0815, 0.7863, 0.7962], ["Si", 0.0863, 0.5193, 0.2685], ["O", 0.1349, 0.8986, 0.2429], ["O", 0.8737, 0.942, 0.3741], ["La", 0.8702, 0.2197, 0.6015], ["La", 0.2089, 0.4987, 0.8287], ["O", 0.5421, 0.3651, 0.619], ["Si", 0.4872, 0.0269, 0.2822], ["O", 0.7518, 0.5575, 0.4666], ["O", 0.9421, 0.2986, 0.5249], ["O", 0.2658, 0.0155, 0.6398], ["O", 0.5742, 0.3279, 0.419], ["O", 0.1478, 0.0014, 0.4008], ["Si", 0.7402, 0.4714, 0.7809], ["O", 0.8792, 0.642, 0.6386], ["La", 0.6502, 0.0306, 0.7117], ["La", 0.1698, 0.5088, 0.3982], ["O", 0.6712, 0.7806, 0.8874], ["O", 0.2626, 0.9673, 0.8452], ["La", 0.0181, 0.7368, 0.4335], ["La", 0.8169, 0.9232, 0.8109], ["O", 0.1872, 0.5641, 0.3147], ["Si", 0.873, 0.021, 0.4244], ["Si", 0.9097, 0.916, 0.523], ["O", 0.9837, 0.551, 0.4987], ["O", 0.8312, 0.2644, 0.6854], ["O", 0.4346, 0.7881, 0.365], ["Si", 0.1692, 0.1371, 0.4299], ["O", 0.5195, 0.1297, 0.2352], ["O", 0.2155, 0.7338, 0.4178], ["Si", 0.2942, 0.4567, 0.7047], ["O", 0.3447, 0.3879, 0.575], ["O", 0.1957, 0.6152, 0.2256], ["La", 0.1619, 0.2927, 0.5246], ["Si", 0.9049, 0.379, 0.7266], ["O", 0.8374, 0.9176, 0.4707], ["O", 0.6209, 0.7035, 0.8009], ["Si", 0.9042, 0.5746, 0.3303], ["La", 0.1959, 0.1303, 0.8624], ["O", 0.3875, 0.4512, 0.3235], ["Si", 0.9893, 0.2349, 0.2924], ["O", 0.0294, 0.144, 0.4339], ["O", 0.818, 0.0221, 0.6517], ["La", 0.8577, 0.6103, 0.5542], ["O", 0.78, 0.7946, 0.5561], ["O", 0.8068, 0.8499, 0.7215], ["Si", 0.6187, 0.7268, 0.5639], ["O", 0.2092, 0.0248, 0.7346], ["O", 0.5869, 0.6085, 0.6056], ["O", 0.7661, 0.0704, 0.4137], ["Si", 0.4354, 0.6266, 0.4697], ["O", 0.9699, 0.5577, 0.2783], ["O", 0.424, 0.9068, 0.6322], ["Si", 0.4213, 0.0464, 0.6361], ["La", 0.4048, 0.2441, 0.728], ["O", 0.5771, 0.352, 0.5233], ["O", 0.1246, 0.6318, 0.8197], ["O", 0.7531, 0.3483, 0.5841], ["La", 0.6171, 0.6426, 0.7201], ["O", 0.1185, 0.2354, 0.8049], ["O", 0.9758, 0.3618, 0.4346], ["O", 0.9546, 0.0927, 0.733], ["O", 0.7584, 0.3293, 0.4732], ["O", 0.0296, 0.3611, 0.2533], ["O", 0.5813, 0.1117, 0.3304], ["O", 0.4136, 0.453, 0.67], ["O", 0.4086, 0.6602, 0.8606], ["O", 0.9343, 0.7265, 0.3436], ["O", 0.6236, 0.7307, 0.3128], ["O", 0.7447, 0.4651, 0.332], ["O", 0.1897, 0.3346, 0.893], ["O", 0.4964, 0.1203, 0.6871], ["La", 0.0418, 0.963, 0.3146], ["O", 0.4988, 0.1349, 0.5873], ["O", 0.1184, 0.2973, 0.3319], ["Si", 0.9011, 0.9796, 0.6877], ["O", 0.2179, 0.5297, 0.6823], ["Si", 0.1827, 0.5444, 0.6246], ["O", 0.9872, 0.8287, 0.5126], ["Si", 0.0043, 0.6445, 0.6648], ["La", 0.6953, 0.9596, 0.3336], ["Si", 0.1493, 0.952, 0.6828], ["H", 0.6086, 0.1669, 0.2216], ["H", 0.1541, 0.9348, 0.2098], ["H", 0.2253, 0.9287, 0.2606], ["H", 0.1772, 0.5855, 0.1915], ["H", 0.2292, 0.374, 0.9244], ["H", 0.6506, 0.79, 0.9211], ["H", 0.5115, 0.2839, 0.9277], ["H", 0.3459, 0.97, 0.8532]]}, "structure_after_r2scan": {"lattice_angstrom": [[11.424, 0.0, 0.0], [-5.712, 9.894, 0.0], [0.0, 0.0, 27.08]], "sites_fractional": [["W", 0.2011, 0.6721, 0.0601], ["Se", 0.8676, 0.3387, 0.998], ["Se", 0.8677, 0.3384, 0.1218], ["W", 0.3674, 0.0048, 0.06], ["Se", 0.0341, 0.672, 0.9984], ["Se", 0.0333, 0.6715, 0.1215], ["W", 0.2004, 0.1726, 0.0602], ["Se", 0.8671, 0.8381, 0.9985], ["Se", 0.8677, 0.8385, 0.1223], ["W", 0.3666, 0.5048, 0.0605], ["Se", 0.0332, 0.1708, 0.9982], ["Se", 0.0338, 0.1721, 0.122], ["W", 0.5335, 0.8388, 0.0605], ["Se", 0.2008, 0.5055, 0.9983], ["Se", 0.1995, 0.5038, 0.1214], ["W", 0.5343, 0.3394, 0.0603], ["Se", 0.2006, 0.0058, 0.9982], ["Se", 0.2011, 0.0059, 0.1214], ["W", 0.7011, 0.6719, 0.0605], ["Se", 0.3675, 0.3394, 0.9991], ["Se", 0.3673, 0.3383, 0.1223], ["W", 0.8674, 0.0045, 0.0604], ["Se", 0.5333, 0.6712, 0.9993], ["Se", 0.5337, 0.6719, 0.1222], ["W", 0.7021, 0.1721, 0.06], ["Se", 0.3675, 0.8382, 0.9983], ["Se", 0.3671, 0.8391, 0.1221], ["W", 0.867, 0.5046, 0.0599], ["Se", 0.535, 0.1721, 0.999], ["Se", 0.5349, 0.1722, 0.1212], ["W", 0.0336, 0.8386, 0.0601], ["Se", 0.7006, 0.5056, 0.9983], ["Se", 0.701, 0.505, 0.122], ["W", 0.0336, 0.338, 0.0597], ["Se", 0.7007, 0.0043, 0.9986], ["Se", 0.7009, 0.0054, 0.1221], ["O", 0.0934, 0.7913, 0.6931], ["O", 0.0164, 0.3529, 0.7548], ["Si", 0.5825, 0.2909, 0.5785], ["O", 0.4116, 0.9677, 0.4246], ["La", 0.755, 0.2773, 0.3824], ["O", 0.5172, 0.6315, 0.5155], ["O", 0.246, 0.1616, 0.3085], ["O", 0.6633, 0.4188, 0.8339], ["O", 0.3679, 0.5302, 0.7581], ["O", 0.0908, 0.6193, 0.624], ["O", 0.3242, 0.638, 0.6058], ["O", 0.9537, 0.5226, 0.3764], ["O", 0.9638, 0.0491, 0.547], ["Si", 0.3745, 0.8144, 0.4158], ["Si", 0.2541, 0.2922, 0.3338], ["Si", 0.5129, 0.3799, 0.85], ["O", 0.4227, 0.7549, 0.4618], ["O", 0.5169, 0.5147, 0.871], ["O", 0.0144, 0.9296, 0.837], ["O", 0.398, 0.2955, 0.8087], ["O", 0.2603, 0.49, 0.4782], ["O", 0.5662, 0.8207, 0.5841], ["O", 0.4691, 0.5726, 0.4205], ["O", 0.459, 0.2684, 0.8957], ["O", 0.222, 0.1571, 0.4812], ["O", 0.0195, 0.9693, 0.6612], ["O", 0.5106, 0.9073, 0.2665], ["O", 0.3112, 0.9483, 0.3054], ["Si", 0.4515, 0.7774, 0.6272], ["O", 0.8499, 0.2165, 0.3202], ["La", 0.4028, 0.6737, 0.2891], ["Si", 0.0592, 0.2356, 0.7539], ["O", 0.5142, 0.7719, 0.6799], ["Si", 0.9094, 0.3853, 0.4857], ["Si", 0.4504, 0.4424, 0.614], ["O", 0.6169, 0.4372, 0.7397], ["O", 0.9709, 0.5327, 0.7075], ["Si", 0.6411, 0.3852, 0.4703], ["O", 0.841, 0.6339, 0.7787], ["La", 0.6047, 0.563, 0.3643], ["O", 0.7998, 0.3742, 0.771], ["O", 0.0857, 0.3864, 0.606], ["Si", 0.548, 0.6663, 0.8547], ["O", 0.9405, 0.0807, 0.2727], ["O", 0.2582, 0.2615, 0.3938], ["O", 0.1952, 0.2945, 0.7184], ["O", 0.7004, 0.0195, 0.7855], ["La", 0.3814, 0.1061, 0.3775], ["La", 0.0807, 0.7821, 0.7966], ["Si", 0.076, 0.5127, 0.2677], ["O", 0.1229, 0.8812, 0.2423], ["O", 0.8606, 0.9336, 0.3722], ["La", 0.8537, 0.2204, 0.6025], ["La", 0.2124, 0.5032, 0.832], ["O", 0.5213, 0.3496, 0.6215], ["Si", 0.4626, 0.0138, 0.2835], ["O", 0.7338, 0.5476, 0.4669], ["O", 0.9326, 0.2973, 0.5262], ["O", 0.2617, 0.0138, 0.6396], ["O", 0.5597, 0.3155, 0.4198], ["O", 0.132, 0.9929, 0.4], ["Si", 0.7385, 0.4749, 0.7802], ["O", 0.8752, 0.6411, 0.638], ["La", 0.6463, 0.0217, 0.713], ["La", 0.1559, 0.4891, 0.3982], ["O", 0.6757, 0.7873, 0.8884], ["O", 0.2763, 0.9727, 0.8385], ["La", 0.014, 0.7283, 0.4318], ["La", 0.8247, 0.9276, 0.8105], ["O", 0.174, 0.5506, 0.3146], ["Si", 0.857, 0.0127, 0.422], ["Si", 0.8931, 0.9061, 0.5199], ["O", 0.9726, 0.5461, 0.4971], ["O", 0.8231, 0.2624, 0.6879], ["O", 0.4333, 0.7888, 0.3643], ["Si", 0.1535, 0.1296, 0.4289], ["O", 0.4719, 0.1101, 0.2365], ["O", 0.2067, 0.7178, 0.4157], ["Si", 0.2914, 0.4585, 0.7088], ["O", 0.3258, 0.3778, 0.5796], ["O", 0.1854, 0.6135, 0.2255], ["La", 0.1467, 0.2788, 0.5268], ["Si", 0.9006, 0.3788, 0.7283], ["O", 0.8176, 0.9102, 0.4688], ["O", 0.6243, 0.7068, 0.8019], ["Si", 0.8929, 0.566, 0.3297], ["La", 0.1994, 0.1269, 0.8588], ["O", 0.3767, 0.4416, 0.3219], ["Si", 0.9775, 0.2299, 0.2906], ["O", 0.0135, 0.1357, 0.4324], ["O", 0.8098, 0.0202, 0.6489], ["La", 0.8479, 0.6064, 0.5535], ["O", 0.7658, 0.784, 0.5536], ["O", 0.8003, 0.8546, 0.7204], ["Si", 0.6042, 0.7127, 0.562], ["O", 0.2026, 0.0292, 0.7335], ["O", 0.5767, 0.5962, 0.6042], ["O", 0.7514, 0.0631, 0.4099], ["Si", 0.4165, 0.6101, 0.4695], ["O", 0.9579, 0.5493, 0.2773], ["O", 0.4098, 0.8939, 0.6306], ["Si", 0.4147, 0.0365, 0.6361], ["La", 0.4054, 0.2427, 0.725], ["O", 0.5596, 0.3411, 0.5243], ["O", 0.1197, 0.6276, 0.8244], ["O", 0.7421, 0.3527, 0.5852], ["La", 0.6136, 0.6438, 0.7208], ["O", 0.0839, 0.2107, 0.8093], ["O", 0.9588, 0.3501, 0.4347], ["O", 0.9499, 0.0968, 0.7289], ["O", 0.7453, 0.3227, 0.4749], ["O", 0.0222, 0.356, 0.2508], ["O", 0.5645, 0.1058, 0.3288], ["O", 0.4082, 0.4529, 0.6729], ["O", 0.4131, 0.6707, 0.8623], ["O", 0.9288, 0.7201, 0.3433], ["O", 0.614, 0.7259, 0.3116], ["O", 0.7323, 0.4609, 0.3313], ["O", 0.2142, 0.3377, 0.8932], ["O", 0.4903, 0.107, 0.6876], ["La", 0.0305, 0.956, 0.3136], ["O", 0.4979, 0.1278, 0.5884], ["O", 0.1069, 0.2862, 0.3297], ["Si", 0.8955, 0.9809, 0.6849], ["O", 0.2086, 0.5228, 0.685], ["Si", 0.173, 0.5359, 0.6272], ["O", 0.9718, 0.8209, 0.5083], ["Si", 0.9994, 0.6437, 0.6651], ["La", 0.6883, 0.959, 0.3284], ["Si", 0.1434, 0.9518, 0.6822], ["H", 0.5614, 0.1809, 0.2284], ["H", 0.1618, 0.9434, 0.2147], ["H", 0.2052, 0.9008, 0.2644], ["H", 0.1635, 0.673, 0.207], ["H", 0.2892, 0.3923, 0.9149], ["H", 0.6479, 0.8148, 0.9176], ["H", 0.5224, 0.253, 0.9138], ["H", 0.3577, 0.972, 0.847]]}, "definitions": "The barrier for holes is the channel's valence edge less the insulator's, and that for electrons is the insulator's conduction edge less the channel's. By our own rule, the glass's valence edge passes over one filled level for every 20 anions, which in oxides usually puts it 0.2 to 0.7 eV under the highest, and with nitrogen can put it further. Its conduction edge passes over up to as many empty levels that are spread over fewer than ten atoms.", "run_times": ["r²SCAN and HSE06 on the channel in our DFT code, 2 runs (3 to 12 atoms): 24 to 45 s each on 16 vCPUs (AMD EPYC, Intel Xeon).", "melt, quench and vibrations of the glass with PET-MAD, 6 runs (112 atoms): 1,949 to 2,708 s each on 4 vCPUs (AMD EPYC).", "r²SCAN relaxation of the glass in our DFT code, 6 runs (112 atoms): 209 to 543 s each on 16 vCPUs (AMD EPYC).", "levels of the glass in our DFT code, once with HSE06 and twice with dielectric-dependent PBE0, 6 runs (112 atoms): 307 to 638 s each on 16 vCPUs (AMD EPYC).", "melt and quench of the film with PET-MAD, 16 runs (138 atoms): 1,611 to 3,012 s each on 4 vCPUs (AMD EPYC).", "relaxation of the sheet on the film with PET-MAD and D3, 16 runs (174 atoms): 402 to 832 s each on 4 vCPUs (AMD EPYC).", "r²SCAN+rVV10 relaxation of the stack in our DFT code, 16 runs (174 atoms): 75 to 143 s each on 16 vCPUs (AMD EPYC, Intel Xeon)."]}